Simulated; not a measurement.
{"formula": "RaAl2O(BO3)2", "space_group": "R32", "property": "spin–orbit splittings at the band edges", "method": {"name": "r²SCAN with spin–orbit coupling", "program": "dft", "known_error": "In our tests on 11 semiconductors with no atom heavier than tellurium, r²SCAN's split-off energies were typically 5% under the measured ones (in Carrier and Wei, arXiv:cond-mat/0403409), while its gaps are usually too narrow, and its spin splittings have had only one test against measurement (Sakano et al., arXiv:1205.3005)."}, "notes": ["The bands, and so the gap, were made self-consistent with spin–orbit coupling, with no atom moved.", "The remaining notes are on the crystal's structure and ground state.", "Nearly all the compounds of Ra from which the hull is built are copies of like elements' compounds, so a missing competing phase is likelier than usual.", "The gap in r²SCAN is typically 20 to 30% too narrow, by our tests."], "structure": {"cell": {"a": 5.085, "c": 24.613}, "sites": [["Ra", "3a", 0, 0, 0], ["Al", "6c", 0, 0, 0.4317], ["B", "6c", 0, 0, 0.2628], ["O", "3b", 0, 0, 0.5], ["O", "18f", 0.0256, 0.5481, 0.9326]], "relaxed_in": "r²SCAN", "starting_structure": "a guess, made by putting other elements into another crystal's structure, with its cell estimated from like compounds, by learned potentials and a fit to DFT's volumes"}, "values": {"r²SCAN_gap_without_the_coupling_eV": 4.92, "r²SCAN_gap_with_the_coupling_eV": 4.92, "valence_top_at": "Γ", "conduction_bottom_at": "Γ", "valence_spin_splitting_meV": 1, "valence_spin_splitting_coefficient_α_eV_Å": 0.05, "conduction_spin_splitting_meV": 0, "conduction_spin_splitting_coefficient_α_eV_Å": "under 0.05"}, "ground_state": {"method": "r²SCAN", "program": "dft", "energy_above_hull_meV_per_atom": 16, "magnetic_order": "none"}, "notes_on_the_results": {"notes": ["Without the coupling, neither edge is a threefold level that lies clear of the other bands, so no split-off energy is given.", "Spins at the valence edge: the band's two branches lie within 1 meV of each other. Near Γ they part by 2αk, with a linear coefficient α of 0.05 eV Å across [0 0 1] and next to nothing along it. The spins point towards the point or away from it, in a radial pattern. Their component along any one axis makes up at most 50% of their squared length, with each direction of k weighted by its splitting squared. Rashba's pattern makes up 0% of the spins' squared length, with the same weights.", "Spins at the conduction edge: the band's two branches lie within 1 meV of each other. Near Γ they have no splitting that is linear in k, or one with a coefficient under 0.05 eV Å."]}, "run_times": {"this_property": ["r²SCAN+SOC single point with band energies (12 atoms, 49 k-points, with a search for the band edges over many further k-points): 48 s on 16 vCPUs (Intel Xeon)."]}}